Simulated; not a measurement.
{"material": "ZrO2 with Al on 12.5% of the cation sites, Ti on 6.25% of the cation sites and compensating vacancies on 3.12% of the O sites, stress-free", "series": ["Fluorite oxides with 4 Al on cation sites, 2 Ti on cation sites and 2 anion vacancies, in a cell of 32 formula units, stress-free: the host changes", "ZrO2 with 4 Al on cation sites, 2 X on cation sites and 2 anion vacancies, in a cell of 32 formula units, stress-free: the element X changes", "ZrO2 with 2n Al on cation sites, n Ti on cation sites and n anion vacancies, in a cell of 32 formula units, stress-free: the number n changes", "ZrO2 with 4 X on cation sites, 2 Ti on cation sites and 2 anion vacancies, in a cell of 32 formula units, stress-free: the element X changes"], "method": "Plane-wave PAW DFT in our DFT code, with static nuclei, in a neutral periodic cell of 32 formula units, Zr26Al4Ti2O62. Structures were searched with the learned potential PET-MAD, which also proposed the steps, and relaxed on r²SCAN+rVV10's forces at the k-point (¼, ¼, ¼). Values in r²SCAN, PBEsol and LDA are each relaxed again in that functional, on its own lattice, and HSE06's are single points on the r²SCAN+rVV10 structures. Energies, gaps and charges are taken on four k-points that include Γ, after a search for lower electronic states, which also tries spin in the main method, and in the others if the gap is narrow. A gap is between the last filled and the first empty level there, a defect's included. The smooth cutoff is centred at 570 eV, or 510 eV in HSE06. The cell's edges are free and its angles held, but for the monoclinic phase's own. The polar phase's long axis is a, its polar and spacer layers alternate along b, and its polar axis is c. Space groups are those of the pure oxides. Each phase was tested for a plateau by relaxing its atoms further, towards 0.001 eV/Å, and then its cell if they moved, and any fall of over 0.5 meV per formula unit was kept. The cations are in one fixed quasi-random arrangement. Coordinations are Hoppe's effective ones, with their weighted bond lengths. PET-MAD tried each compensating vacancy or guest anion on each site in turn, separately in each stress-free phase. With several such vacancies that reaches only a few of their arrangements, so a phase's lowest one may lie several to tens of meV per formula unit under the one that is given. The search for the tetragonal phase leans against forms in which Hf and Zr lose their eighth bond, and of two searches for a sevenfold phase, one that keeps it whole is preferred to one that half collapses. Two cells' levels are lined up by the mean electrostatic potential at their O atoms. There is no vibrational, surface or interface energy.", "known_errors": ["The checks against measurements give mean differences, for r²SCAN+rVV10 unless another method is named. Our marks were set beforehand. A value's is in brackets, and changes between compositions or stresses have to be within 50% of their size, with 80% going the right way.", "The polar phase's lattice constants, against measured ones of HfO2 with Ce, Y or Zr and of ZrO2: 0.6% off on 16 values (mark 1%). This met our marks.", "The HSE06 gap, against a film of Hf0.5Zr0.5O2: 6% too high on 1 value (mark 10%). This met our marks.", "The tetragonal phase's energy over the monoclinic's at 0 K, against the heats of that change in hot HfO2 and ZrO2: 28% too high on 2 values (mark 30%); the change is 98% off. This missed our marks.", "Whether the dopants with which one lab found a high remanent polarisation (Y, La, Sr, Ba, Nd, Sm and Er) favour polar over monoclinic HfO2, at 6.25%, more than those with a low one (Al, Ga, In, Mg, Co and Ni): 42 of 42 pairs go the right way. This met our marks. The order within either group wasn't tested.", "Which way HfO2's phases move with more Y, Sr, Ba, Mg or Ce, against experiment: 5 of 6 go the right way. This met our marks. The wrong one is Mg's.", "Other dopants weren't checked, nor the effects of vacancies or strain.", "VASP's r²SCAN+rVV10 differs by 6% on 23 energies (of 36 meV per formula unit on average).", "In undoped crystals, on 33 energies (of 47 meV per formula unit on average), the differences from the RPA are 6% for r²SCAN+rVV10, 33% for r²SCAN, 13% for PBEsol, 35% for LDA and 50% for HSE06.", "A doped cell's stress-free phases are searched twice, the second time harder. So a lower form may remain.", "Another quasi-random arrangement of the dopants changed 84 energies between phases by 24% on average, and 28 meV per formula unit at most."], "energy_over_the_polar_phase_meV_per_formula_unit": {"monoclinic (P2₁/c)": {"r²SCAN+rVV10": -41.6, "r²SCAN": -54.0, "PBEsol": -58.6, "LDA": -48.8, "HSE06": -68.5, "methods_agree_on_the_sign": "yes"}, "antipolar orthorhombic (Pbca)": {"r²SCAN+rVV10": 16.7, "r²SCAN": 25.7, "PBEsol": 12.7, "LDA": 3.0, "HSE06": 29.6, "methods_agree_on_the_sign": "yes"}, "tetragonal (P4₂/nmc)": {"r²SCAN+rVV10": -49.8, "r²SCAN": -49.3, "PBEsol": -47.3, "LDA": -56.8, "HSE06": -48.8, "methods_agree_on_the_sign": "yes"}}, "lowest_of_these": {"r²SCAN+rVV10": "tetragonal", "r²SCAN": "monoclinic", "PBEsol": "monoclinic", "LDA": "tetragonal", "HSE06": "monoclinic"}, "r²SCAN+rVV10_over_the_polar_phase_in_two_other_quasi_random_arrangements_searched_once_meV_per_formula_unit": ["no polar phase was found", {"monoclinic": -35.4, "antipolar": 8.2, "tetragonal": -56.7}], "changes": {"from": "ZrO2, stress-free", "the monoclinic (P2₁/c) phase's energy over the polar phase's, in meV per formula unit": {"r²SCAN+rVV10": -7.4, "r²SCAN": -3.6, "PBEsol": -5.9, "LDA": -9.3, "HSE06": -5.8, "methods_agree_on_the_sign": "yes"}, "the antipolar orthorhombic (Pbca) phase's energy over the polar phase's, in meV per formula unit": {"r²SCAN+rVV10": 30.5, "r²SCAN": 35.7, "PBEsol": 23.9, "LDA": 16.2, "HSE06": 37.0, "methods_agree_on_the_sign": "yes"}, "the tetragonal (P4₂/nmc) phase's energy over the polar phase's, in meV per formula unit": {"r²SCAN+rVV10": -76.6, "r²SCAN": -79.7, "PBEsol": -73.3, "LDA": -66.9, "HSE06": -80.5, "methods_agree_on_the_sign": "yes"}, "the polar phase's gap, in eV": {"r²SCAN+rVV10": -1.19, "r²SCAN": -1.14, "PBEsol": -1.04, "LDA": -1.1, "HSE06": -1.06, "methods_agree_on_the_sign": "yes"}, "the polar phase's last filled and first empty levels, in eV": {"HSE06": [0.09, -0.97]}}, "phases": {"polar orthorhombic (Pca2₁)": {"search": "PET-MAD relaxed 371 starts, of which 143 kept this phase, and r²SCAN+rVV10 refined 2.", "r²SCAN+rVV10": {"a_b_c_A": [5.255, 4.993, 5.072], "volume_per_cation_site_A3": 33.27, "by_element": {"Al": {"coordination": 4.8, "bond_A": 1.867, "bader_charge_e": 2.59}, "Zr": {"coordination": 6.3, "bond_A": 2.125, "bader_charge_e": 2.68}, "Ti": {"coordination": 4.8, "bond_A": 1.936, "bader_charge_e": 2.34}, "O": {"coordination": 3.0, "bond_A": 2.069, "bader_charge_e": -1.37}}, "mean_anion_shifts_from_fluorite_A": {"tetragonal_along_a": 0.376, "polar_along_c": 0.197, "antipolar_along_c": 0.308}, "rms_shift_from_the_pure_phase_A": 0.3}, "r²SCAN": {"a_b_c_A": [5.28, 5.002, 5.09]}, "PBEsol": {"a_b_c_A": [5.241, 4.987, 5.061]}, "LDA": {"a_b_c_A": [5.183, 4.953, 5.016]}, "gap_eV": {"r²SCAN+rVV10": 3.21, "r²SCAN": 3.26, "PBEsol": 2.83, "LDA": 2.8, "HSE06": 4.46}, "lowest_sites_found": [{"what": "anion vacancy", "bonded_sites": ["Al", "Al", "Zr"], "nearest_dopant_A": 2.1, "nearest_vacancy_A": 2.5}, {"what": "anion vacancy", "bonded_sites": ["Al", "Al", "Zr", "Zr"], "nearest_dopant_A": 2.1, "nearest_vacancy_A": 2.5}]}, "monoclinic (P2₁/c)": {"search": "PET-MAD relaxed 187 starts, of which 167 kept this phase, and r²SCAN+rVV10 refined 12.", "r²SCAN+rVV10": {"a_b_c_A": [5.303, 5.101, 5.129], "angles_deg": [90.0, 90.0, 99.3], "volume_per_cation_site_A3": 34.23, "by_element": {"Al": {"coordination": 5.1, "bond_A": 1.896, "bader_charge_e": 2.59}, "Zr": {"coordination": 6.4, "bond_A": 2.124, "bader_charge_e": 2.68}, "Ti": {"coordination": 4.9, "bond_A": 1.925, "bader_charge_e": 2.31}, "O": {"coordination": 3.1, "bond_A": 2.075, "bader_charge_e": -1.36}}}, "r²SCAN": {"a_b_c_A": [5.321, 5.116, 5.141], "angles_deg": [90.0, 90.0, 99.4]}, "PBEsol": {"a_b_c_A": [5.284, 5.093, 5.138], "angles_deg": [90.0, 90.0, 99.8]}, "LDA": {"a_b_c_A": [5.229, 5.048, 5.104], "angles_deg": [90.0, 90.0, 99.7]}, "gap_eV": {"r²SCAN+rVV10": 3.32, "r²SCAN": 3.36, "PBEsol": 2.93, "LDA": 2.86, "HSE06": 4.6}, "last_filled_and_first_empty_levels'_shifts_from_the_polar_phase_eV": {"HSE06": [0.05, 0.2]}, "lowest_sites_found": [{"what": "anion vacancy", "bonded_sites": ["Al", "Ti", "Zr"], "nearest_dopant_A": 2.0, "nearest_vacancy_A": 2.8}, {"what": "anion vacancy", "bonded_sites": ["Al", "Ti", "Zr"], "nearest_dopant_A": 2.1, "nearest_vacancy_A": 2.8}]}, "antipolar orthorhombic (Pbca)": {"search": "PET-MAD relaxed 251 starts, of which 199 kept this phase, and r²SCAN+rVV10 refined 18.", "r²SCAN+rVV10": {"a_b_c_A": [5.182, 4.992, 5.044], "volume_per_cation_site_A3": 32.62, "by_element": {"Al": {"coordination": 5.1, "bond_A": 1.903, "bader_charge_e": 2.59}, "Zr": {"coordination": 6.7, "bond_A": 2.141, "bader_charge_e": 2.69}, "Ti": {"coordination": 5.1, "bond_A": 1.951, "bader_charge_e": 2.31}, "O": {"coordination": 3.2, "bond_A": 2.086, "bader_charge_e": -1.37}}}, "r²SCAN": {"a_b_c_A": [5.193, 5.008, 5.058]}, "PBEsol": {"a_b_c_A": [5.171, 4.985, 5.035]}, "LDA": {"a_b_c_A": [5.125, 4.949, 4.995]}, "gap_eV": {"r²SCAN+rVV10": 3.23, "r²SCAN": 3.23, "PBEsol": 2.88, "LDA": 2.86, "HSE06": 4.47}, "last_filled_and_first_empty_levels'_shifts_from_the_polar_phase_eV": {"HSE06": [0.2, 0.21]}, "lowest_sites_found": [{"what": "anion vacancy", "bonded_sites": ["Al", "Ti", "Zr"], "nearest_dopant_A": 2.0, "nearest_vacancy_A": 2.7}, {"what": "anion vacancy", "bonded_sites": ["Al", "Al", "Zr"], "nearest_dopant_A": 2.1, "nearest_vacancy_A": 2.7}]}, "tetragonal (P4₂/nmc)": {"search": "PET-MAD relaxed 171 starts, of which 170 kept this phase, and r²SCAN+rVV10 refined 18.", "r²SCAN+rVV10": {"a_b_c_A": [5.206, 5.055, 5.037], "volume_per_cation_site_A3": 33.14, "by_element": {"Al": {"coordination": 4.4, "bond_A": 1.823, "bader_charge_e": 2.59}, "Zr": {"coordination": 6.4, "bond_A": 2.137, "bader_charge_e": 2.69}, "Ti": {"coordination": 4.6, "bond_A": 1.908, "bader_charge_e": 2.32}, "O": {"coordination": 2.9, "bond_A": 2.067, "bader_charge_e": -1.37}}, "rms_shift_from_the_pure_phase_A": 0.34, "share_of_Hf_and_Zr_with_eight_bonds_of_those_that_vacancies_allow": 0.77}, "r²SCAN": {"a_b_c_A": [5.245, 5.069, 5.052]}, "PBEsol": {"a_b_c_A": [5.189, 5.049, 5.028]}, "LDA": {"a_b_c_A": [5.122, 5.009, 4.989]}, "gap_eV": {"r²SCAN+rVV10": 3.55, "r²SCAN": 3.66, "PBEsol": 3.18, "LDA": 3.18, "HSE06": 4.83}, "last_filled_and_first_empty_levels'_shifts_from_the_polar_phase_eV": {"HSE06": [-0.16, 0.21]}, "lowest_sites_found": [{"what": "anion vacancy", "bonded_sites": ["Ti", "Ti", "Zr", "Zr"], "nearest_dopant_A": 2.1, "nearest_vacancy_A": 5.7}, {"what": "anion vacancy", "bonded_sites": ["Al", "Al", "Zr", "Zr"], "nearest_dopant_A": 2.1, "nearest_vacancy_A": 5.7}]}, "non-polar orthorhombic (Pbcn)": {"search": "PET-MAD relaxed 411 starts, of which 45 kept this phase, and r²SCAN+rVV10 refined 2.", "not_found": "In r²SCAN+rVV10 it relaxed to a structure nearer to the tetragonal phase. It ended 0.40 Å rms from the pure tetragonal phase, with 6 atoms over 0.7 Å from its sites, and 18% of the way to the polar phase. That end lies at -33.1 meV per formula unit from the polar phase."}}, "r²SCAN+rVV10_structure_of_the_polar_phase": {"cell_A": [[10.51, 0.0, 0.0], [0.0, 9.987, 0.0], [0.0, 0.0, 10.143]], "fractional_positions": {"Al": "0.0342 0.9935 0.0075; 0.4991 0.4868 0.5568; 0.4642 0.7701 0.7655; 0.7624 0.5119 0.2113", "Zr": "0.0237 0.0007 0.4879; 0.9866 0.2305 0.2282; 0.9826 0.2284 0.7465; 0.0198 0.4991 0.9964; 0.0008 0.4939 0.4993; 0.9883 0.7416 0.2444; 0.9857 0.7470 0.7501; 0.2435 0.0134 0.2463; 0.2298 0.0049 0.7609; 0.2734 0.2729 0.0372; 0.2668 0.2384 0.5033; 0.2307 0.5102 0.7389; 0.2642 0.7365 0.9947; 0.2659 0.7339 0.4994; 0.5017 0.0190 0.0117; 0.5119 0.0013 0.5008; 0.4719 0.2368 0.7605; 0.5212 0.5309 0.9649; 0.4781 0.7403 0.2380; 0.7344 0.0077 0.2345; 0.7203 0.9970 0.7529; 0.7642 0.2456 0.9908; 0.7733 0.2185 0.4941; 0.7358 0.5121 0.7355; 0.7734 0.7517 0.9936; 0.7651 0.7415 0.4972", "Ti": "0.2239 0.5052 0.2667; 0.5031 0.2789 0.2843", "O": "0.1442 0.1314 0.1114; 0.1193 0.1441 0.3660; 0.1365 0.1388 0.6204; 0.0768 0.1076 0.8669; 0.1034 0.3841 0.1558; 0.1823 0.4043 0.4211; 0.0666 0.4001 0.6649; 0.1869 0.4035 0.9135; 0.1490 0.6324 0.1325; 0.0977 0.6242 0.3727; 0.1276 0.6425 0.6216; 0.1127 0.6397 0.8757; 0.0717 0.9052 0.1696; 0.1847 0.8993 0.4133; 0.0708 0.9039 0.6642; 0.1765 0.9010 0.9306; 0.3956 0.1296 0.1458; 0.3688 0.1075 0.3877; 0.3829 0.0967 0.6370; 0.3416 0.1263 0.8916; 0.3459 0.3691 0.2085; 0.4564 0.3482 0.4531; 0.3152 0.3390 0.6764; 0.4364 0.3540 0.9416; 0.4029 0.6172 0.0983; 0.3459 0.6142 0.3440; 0.3734 0.5891 0.6026; 0.3669 0.6231 0.8511; 0.3294 0.8506 0.1628; 0.4353 0.8310 0.4195; 0.3177 0.8325 0.6773; 0.4252 0.8595 0.9149; 0.6449 0.1505 0.1225; 0.6187 0.1476 0.3739; 0.6313 0.1361 0.6246; 0.5953 0.1404 0.8790; 0.6179 0.4049 0.2576; 0.5589 0.4113 0.7031; 0.6877 0.4217 0.9234; 0.6477 0.6266 0.1218; 0.6372 0.5913 0.5491; 0.6075 0.6629 0.8327; 0.5694 0.9056 0.1729; 0.6780 0.9007 0.4146; 0.5625 0.8849 0.6690; 0.6764 0.9137 0.9337; 0.8976 0.1016 0.0954; 0.8725 0.0945 0.3560; 0.8840 0.0983 0.6061; 0.8303 0.1344 0.8421; 0.8419 0.3587 0.1535; 0.9191 0.3367 0.4043; 0.8139 0.3507 0.6441; 0.9340 0.3475 0.9069; 0.8973 0.6079 0.1164; 0.8278 0.6000 0.3546; 0.8844 0.6104 0.6180; 0.8619 0.6132 0.8669; 0.8204 0.8396 0.1731; 0.9338 0.8307 0.4250; 0.8140 0.8367 0.6757; 0.9328 0.8596 0.9251"}}, "run_times": ["one phase's search with PET-MAD, and its r²SCAN+rVV10 relaxations in our DFT code, 20 runs (94 atoms): 726 to 5,406 s each on 8 vCPUs (AMD EPYC, Intel Xeon).", "tighter r²SCAN+rVV10 relaxations of the phases in our DFT code, 11 runs (94 atoms): 47 to 197 s each on 8 vCPUs (AMD EPYC, Intel Xeon).", "r²SCAN+rVV10 single points in our DFT code, with a search for lower electronic states and Bader charges (94 atoms): 710 s on 16 vCPUs (AMD EPYC).", "the phases, bands and saddle relaxed again in r²SCAN, in our DFT code, with steps from PET-MAD (94 atoms): 2,514 s on 8 vCPUs (Intel Xeon).", "tighter r²SCAN relaxations of the phases in our DFT code (94 atoms): 406 s on 8 vCPUs (Intel Xeon).", "r²SCAN single points in our DFT code, with a search for lower electronic states (94 atoms): 464 s on 8 vCPUs (AMD EPYC).", "the phases, bands and saddle relaxed again in PBEsol, in our DFT code, with steps from PET-MAD (94 atoms): 1,492 s on 8 vCPUs (Intel Xeon).", "tighter PBEsol relaxations of the phases in our DFT code (94 atoms): 158 s on 8 vCPUs (AMD EPYC).", "PBEsol single points in our DFT code, with a search for lower electronic states (94 atoms): 147 s on 8 vCPUs (Intel Xeon).", "the phases, bands and saddle relaxed again in LDA, in our DFT code, with steps from PET-MAD (94 atoms): 1,734 s on 8 vCPUs (Intel Xeon).", "tighter LDA relaxations of the phases in our DFT code (94 atoms): 328 s on 8 vCPUs (AMD EPYC).", "LDA single points in our DFT code, with a search for lower electronic states (94 atoms): 332 s on 8 vCPUs (Intel Xeon).", "HSE06 single points in our DFT code, with a search for lower electronic states (94 atoms): 1,234 s on 16 vCPUs (AMD EPYC).", "r²SCAN+rVV10 single points in our DFT code, with a search for lower electronic states (94 atoms): 284 s on 16 vCPUs (Intel Xeon)."]}